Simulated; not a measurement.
{"formula": "SmTe", "space_group": "Fm-3m", "property": "the elastic constants, and the bulk, shear and Young's moduli", "method": {"name": "small strains, starting from the crystal as relaxed in PBEsol", "program": "our DFT code", "run_in": "PBEsol", "as_run": ["Our DFT code strained the relaxed crystal, in PBEsol."], "in_general": "The cell is strained slightly along each independent direction, its atoms are relaxed, and the elastic constants are read from the stresses, in the ground state's own method and magnetic order. The moduli are Hill's means for a dense polycrystal at 0 K. They say how a perfect crystal gives at first, and nothing of when it yields or breaks. Our DFT code, VASP or ABINIT gives the forces and stresses, and our own scripts fit the constants to them. Outside our DFT code they also relax the atoms, and they correct VASP's stress for its cutoff.", "caveats": ["The ground state's runs didn't search the filling of the open d or f shell, so a state of lower energy, perhaps with a gap, may have been missed.", "Its ground states have the 4f electrons of Sm in the valence, without multiplets, so a moment is a spin moment alone. The real Sm²⁺ ion has no moment in its ground state, since its orbital moment cancels its spin. So the magnetic order here isn't real, though in our tests with r²SCAN+U it moved the gap by 0.5 eV."]}, "notes": ["Our DFT code strained the relaxed crystal, in PBEsol."], "caution": "Some of these results are doubtful; see the notes after them.", "values": {"bulk_modulus_in_GPa": 42, "shear_modulus_in_GPa": 26, "Young's_modulus_in_GPa": 65}, "structure": {"cell": {"a": 6.352}, "sites": [["Sm", "4a", 0, 0, 0], ["Te", "4b", 0.5, 0.5, 0.5]], "relaxed_in": "PBEsol", "starting_structure": "a measured one from the Crystallography Open Database"}, "notes_on_the_results": {"notes": ["Elastic constants in GPa (atoms relaxed under strains of about 2%): C₁₁ = 120, C₁₂ = 3.0, C₄₄ = 14.4.", "A polycrystal, by Hill's mean: bulk modulus 42.1 GPa, shear modulus 26.3 GPa, Young's modulus 65.4 GPa, Poisson's ratio 0.24. The crystal is so anisotropic that the mean is only a rough guide, since Reuss's and Voigt's bounds put the shear modulus between 20.6 and 32.1 GPa."]}, "run_times": {"this_calculation": ["Our DFT code, PBEsol relaxation in a fixed cell for the elastic constants, 2 runs (2 atoms, 18×18×18 k-mesh, spin-polarised, 1 step): 17 to 21 s each on 16 vCPUs (AMD EPYC).", "Our DFT code, PBEsol relaxation in a fixed cell for the elastic constants (2 atoms, 18×18×18 k-mesh, spin-polarised, 1 step): 11 s on 4 vCPUs (AMD EPYC).", "Together these used 11 vCPU-minutes."]}}